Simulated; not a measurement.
{"material": "VCoSi on ZnO(0001)", "family": "contacts to zinc oxide and gallium oxide", "design": {"semiconductor": "ZnO", "face": "(0001)", "contact": "VCoSi"}, "name": "VCoSi on ZnO(0001)", "semiconductor": "ZnO", "semiconductor_face": "(0001)", "contact": "VCoSi", "contact_structure": "relaxed from COD 8102916", "contact_space_group": "Pnma", "spin": "none, so any magnetic order is left out", "terminating_element": null, "segregated_element": null, "method": "Periodic cells of alternating semiconductor and contact, each with two interfaces and its own orientation of the contact, which takes the strain. The learned potential PET-MAD chose each cell's endings and arrangement. Our DFT code then relaxed all but the semiconductor's middle in r²SCAN (PAW, 480 eV). A barrier joins r²SCAN's Fermi level to the bulk's HSE06 band edges through the electrostatic potential in that middle, with spin–orbit coupling in the valence edge. It is the named face's, and the interface energy is the mean of that face's and the opposite one's. The interface energy is against the bulk semiconductor and the strained contact, whose strain energy is the learned potential's, at the chemical potentials given, which are in the middle of any range that is left free, and against the pure element for any added atoms. That with no reservoir has each cell at the potentials that favour it least, of those that the two crystals allow. A relaxation has settled once its forces are under 0.12 eV/Å and the next step promises under 0.03 eV, or once they are under 0.35 eV/Å and two steps have gained under 0.03 eV.", "check_against_measurements": {"summary": "This method failed its comparison with measurements on such contacts. Against published electron barriers of 28 contacts on ZnO and β-Ga₂O₃, it was 0.57 eV off (root mean square), and 0.28 eV too low on average. The difference between two contacts was 0.75 eV off, which is worse than the 0.25 eV of predicting none, as it makes barriers vary with the metal far more than measured ones do. Compounds and interface energies are unchecked. That comparison came before the search was made to favour stoichiometric faces, and a rerun of most of its cases was still worse than predicting none. The calculated gaps of ZnO and β-Ga₂O₃ are only 2.50 and 4.19 eV, against a measured 3.35 (as quoted in Allen's thesis, University of Canterbury, 2008) and 4.88 (as quoted by Mock et al., Physical Review B 96, 245205, 2017), so hole barriers are probably too low. So these values are this method's, and aren't known to be a real contact's.", "properties": {}}, "notes": ["on this polar face the barrier is rough, as the potential's slope in the semiconductor's middle is followed in a straight line to the face", "every interface is clean and at 0 K; the search lets the outer 3 to 4 Å of each crystal mix, which for a reactive metal can take up most or all of the contact, as that may be only 11 Å thick", "the search is short and can miss the lowest arrangement, and the barriers have no image lowering or band bending", "the k-mesh is shifted to leave out the zone's centre, so states at a band's very edge aren't sampled; a negative barrier means that the Fermi level lies in the band, and its size is rough", "VASP supplied the band edges' small steps from the k-mesh to the true extrema, and the spin–orbit shift", "in choosing the cells, any more or less O than a stoichiometric face has was priced at whichever end of the semiconductor's range of chemical potentials favours it least", "the search could add or remove outer atoms, so the element that meets the contact needn't be the one that usually ends this face"], "caution": "Some of these results are doubtful; see the notes after them.", "electron_barrier_eV": -0.33, "hole_barrier_eV": 2.83, "hse06_band_gap_eV": 2.5, "interface_energy_J_per_m2": 0.57, "interface_energy_with_no_reservoir_J_per_m2": 2.41, "values_are": "means over the cells", "cells_without_a_result": 0, "barrier_standard_error_eV": 0.19, "barrier_standard_error_is": "from the 0.27 eV by which such a contact's cells usually scatter", "chemical_potentials_against_the_elements_eV": {"Zn": -1.64, "O": -1.64, "V": -0.55, "Co": -0.55, "Si": -0.55}, "cells": [{"contact_face": "(100)", "contact_strains_percent": [6.3, -4.3], "area_angstrom2": 72.7, "formula": "Co30O69Si30V37Zn64", "electron_barrier_eV": -0.44, "hole_barrier_eV": 2.94, "interface_energy_J_per_m2": 0.9, "rough_electron_barrier_at_the_opposite_face_eV": 0.17, "k_mesh": [4, 2, 1], "largest_force_eV_per_angstrom": 0.142, "relaxation_settled": false, "thickest_mixed_layer_angstrom": 0.0, "contact_atoms": 97, "contact_atoms_over_3.6_angstrom_from_the_semiconductors": 63, "structure_from_the_learned_potential": {"lattice_angstrom": [[6.478, 0.0, 0.0], [0.0, 11.219, 0.0], [-0.601, 1.053, 38.012]], "species": ["V", "V", "V", "V", "V", "V", "Co", "Co", "Co", "Si", "Si", "Si", "Si", "Si", "Si", "Co", "Co", "Co", "V", "V", "V", "V", "V", "V", "O", "O", "O", "O", "O", "O", "O", "Zn", "Zn", "Zn", "Zn", "Zn", "Zn", "Zn", "O", "O", "O", "O", "O", "O", "O", "O", "Zn", "Zn", "Zn", "Zn", "Zn", "Zn", "Zn", "Zn", "O", "O", "O", "O", "O", "O", "O", "O", "Zn", "Zn", "Zn", "Zn", "Zn", "Zn", "Zn", "Zn", "O", "O", "O", "O", "O", "O", "O", "O", "Zn", "Zn", "Zn", "Zn", "Zn", "Zn", "Zn", "Zn", "O", "O", "O", "O", "O", "O", "O", "O", "Zn", "Zn", "Zn", "Zn", "Zn", "Zn", "Zn", "Zn", "O", "O", "O", "O", "O", "O", "O", "O", "Zn", "Zn", "Zn", "Zn", "Zn", "Zn", "Zn", "Zn", "O", "O", "O", "O", "O", "O", "O", "O", "Zn", "Zn", "Zn", "Zn", "Zn", "Zn", "Zn", "Zn", "Zn", "Zn", "O", "O", "O", "O", "Zn", "O", "O", "Zn", "O", "Zn", "Zn", "Zn", "Zn", "O", "Zn", "O", "O", "O", "V", "O", "O", "O", "V", "V", "V", "V", "V", "V", "Co", "Co", "Co", "Si", "Si", "Si", "Si", "Si", "Si", "Co", "Co", "Co", "V", "V", "V", "V", "V", "V", "Co", "Co", "Co", "Si", "Si", "Si", "Si", "Si", "Si", "Co", "Co", "Co", "V", "V", "V", "V", "V", "V", "Co", "Co", "Co", "Si", "Si", "Si", "Si", "Si", "Si", "Co", "Co", "Co", "V", "V", "V", "V", "V", "V", "Co", "Co", "Co", "Si", "Si", "Si", "Si", "Si", "Si", "Co", "Co", "Co"], "cartesian_positions_angstrom": [[3.641, 9.898, -15.326], [3.637, 2.403, -15.293], [3.642, 6.108, -15.287], [5.926, 0.513, -15.165], [5.99, 4.302, -15.113], [5.967, 7.985, -15.12], [1.912, 4.26, -14.334], [1.924, 7.996, -14.29], [1.87, 0.538, -14.258], [0.711, 2.398, -13.898], [0.822, 9.835, -13.859], [0.844, 6.162, -13.801], [4.074, 4.243, -13.61], [3.99, 0.627, -13.575], [4.015, 7.936, -13.57], [5.134, 9.888, -13.248], [5.26, 6.118, -13.036], [5.174, 2.378, -12.935], [2.915, 9.938, -12.542], [2.88, 5.962, -12.464], [6.359, 0.408, -12.468], [2.59, 2.605, -12.473], [0.138, 4.281, -12.291], [6.295, 8.091, -12.256], [5.487, 3.175, -11.157], [1.704, 3.118, -10.981], [1.314, 8.188, -10.825], [3.088, 10.314, -10.814], [3.2, 5.74, -10.669], [6.497, 0.159, -10.638], [5.159, 8.26, -10.597], [3.26, 7.717, -10.207], [4.914, 10.198, -10.135], [5.002, 4.9, -10.214], [1.476, 4.898, -10.023], [0.219, 2.061, -10.028], [1.349, 10.014, -9.989], [0.014, 6.962, -9.88], [3.231, 7.542, -8.245], [4.851, 4.68, -8.26], [4.868, 10.289, -8.196], [0.035, 1.928, -8.151], [1.644, 4.673, -8.123], [1.554, 10.251, -8.11], [3.245, 1.843, -8.142], [0.008, 7.399, -8.006], [3.218, 11.248, -7.569], [4.794, 2.788, -7.578], [3.27, 5.656, -7.557], [4.864, 8.428, -7.51], [1.728, 2.781, -7.493], [6.44, 0.052, -7.486], [1.626, 8.384, -7.442], [6.457, 5.496, -7.411], [-0.012, 0.016, -5.537], [3.232, 11.203, -5.569], [1.627, 2.813, -5.523], [6.474, 5.59, -5.485], [4.86, 2.814, -5.579], [3.25, 5.627, -5.591], [1.621, 8.412, -5.503], [4.856, 8.42, -5.551], [4.844, 10.292, -4.901], [1.615, 10.3, -4.902], [6.472, 1.896, -4.905], [4.834, 4.654, -4.893], [3.252, 1.853, -4.92], [1.649, 4.674, -4.896], [6.466, 7.476, -4.896], [3.249, 7.478, -4.89], [4.858, 10.284, -2.929], [1.619, 10.284, -2.929], [6.478, 1.87, -2.929], [4.858, 4.675, -2.929], [3.239, 1.87, -2.929], [1.619, 4.675, -2.929], [6.478, 7.48, -2.929], [3.239, 7.48, -2.929], [0.0, 0.0, -2.296], [3.239, 11.219, -2.296], [1.619, 2.805, -2.296], [6.478, 5.61, -2.296], [4.858, 2.805, -2.296], [3.239, 5.61, -2.296], [1.619, 8.415, -2.296], [4.858, 8.415, -2.296], [0.0, 0.0, -0.316], [3.239, 11.219, -0.316], [1.619, 2.805, -0.316], [6.478, 5.61, -0.316], [4.858, 2.805, -0.316], [3.239, 5.61, -0.316], [1.619, 8.415, -0.316], [4.858, 8.415, -0.316], [4.858, 10.284, 0.316], [1.619, 10.284, 0.316], [6.478, 1.87, 0.316], [4.858, 4.675, 0.316], [3.239, 1.87, 0.316], [1.619, 4.675, 0.316], [6.478, 7.48, 0.316], [3.239, 7.48, 0.316], [4.858, 10.284, 2.296], [1.619, 10.284, 2.296], [6.478, 1.87, 2.296], [4.858, 4.675, 2.296], [3.239, 1.87, 2.296], [1.619, 4.675, 2.296], [6.478, 7.48, 2.296], [3.239, 7.48, 2.296], [0.0, 0.0, 2.929], [3.239, 11.219, 2.929], [1.619, 2.805, 2.929], [6.478, 5.61, 2.929], [4.858, 2.805, 2.929], [3.239, 5.61, 2.929], [1.619, 8.415, 2.929], [4.858, 8.415, 2.929], [0.018, 0.023, 4.915], [3.18, 11.217, 4.93], [1.616, 2.803, 4.928], [6.496, 5.593, 4.928], [4.865, 2.787, 4.93], [3.24, 5.619, 4.919], [1.618, 8.443, 4.902], [4.852, 8.405, 4.919], [4.841, 10.308, 5.397], [1.606, 10.256, 5.719], [6.486, 1.886, 5.565], [4.853, 4.666, 5.497], [3.231, 1.873, 5.53], [1.645, 4.658, 5.543], [6.497, 7.476, 5.478], [3.21, 7.485, 5.509], [-0.018, 5.62, 8.055], [1.659, 2.735, 8.324], [4.906, 10.352, 7.391], [3.174, 7.564, 7.519], [3.274, 1.915, 7.533], [4.851, 4.676, 7.486], [4.843, 8.462, 7.884], [6.518, 1.822, 7.634], [1.709, 4.646, 7.545], [3.305, 5.694, 8.165], [6.5, 7.48, 7.472], [3.368, 0.067, 8.048], [0.282, -0.166, 7.685], [4.895, 2.83, 8.186], [1.588, 8.695, 8.029], [2.152, 10.52, 9.378], [1.101, 4.804, 10.01], [5.448, 8.76, 9.756], [4.338, 6.334, 10.003], [4.53, 0.397, 10.103], [6.235, 7.138, 10.383], [1.542, 7.918, 10.072], [4.507, 3.242, 10.19], [2.064, 1.855, 10.238], [5.086, 10.049, 10.899], [2.728, 11.244, 10.888], [2.807, 6.892, 11.019], [2.853, 3.308, 11.174], [5.169, 4.93, 11.13], [5.295, 1.728, 11.317], [1.286, 8.965, 11.773], [1.297, 5.407, 12.203], [1.325, 1.6, 12.005], [6.747, 10.922, 12.328], [6.718, 3.469, 12.439], [6.641, 7.231, 12.685], [3.404, 9.102, 12.451], [3.417, 5.244, 12.781], [3.423, 1.595, 12.861], [4.497, 7.188, 13.046], [4.557, 10.952, 13.171], [4.593, 3.432, 13.293], [2.119, 10.886, 13.929], [2.207, 7.222, 13.981], [2.117, 3.441, 14.014], [6.249, 1.557, 14.106], [6.269, 9.207, 14.116], [6.24, 5.212, 14.185], [3.804, 9.074, 14.739], [3.822, 1.571, 14.999], [3.835, 5.309, 14.946], [4.97, 7.221, 15.284], [4.948, 10.918, 15.403], [4.96, 3.427, 15.489], [1.737, 9.068, 15.606], [1.701, 1.561, 15.626], [1.728, 5.331, 15.632], [0.576, 7.199, 16.104], [0.573, 10.923, 16.135], [0.584, 3.45, 16.157], [3.036, 7.208, 16.855], [2.996, 10.914, 16.879], [2.974, 3.45, 16.912], [5.383, 9.031, 17.015], [5.417, 1.545, 17.085], [5.4, 5.382, 17.046], [1.338, 9.054, 17.797], [1.33, 1.572, 17.827], [1.335, 5.332, 17.82], [6.681, 7.204, 18.32], [6.682, 10.907, 18.337], [6.677, 3.459, 18.342], [3.438, 9.058, 18.524], [3.437, 1.572, 18.525], [3.44, 5.332, 18.525], [4.576, 7.195, 19.042], [4.573, 10.923, 19.034], [4.569, 3.451, 19.036], [2.156, 7.199, 19.811], [2.16, 10.93, 19.822], [2.163, 3.44, 19.819], [6.255, 9.047, 19.986], [6.242, 1.574, 19.983], [6.246, 5.337, 19.979], [3.815, 9.053, 20.721], [3.804, 1.578, 20.712], [3.818, 5.322, 20.716], [4.967, 7.188, 21.235], [4.966, 10.913, 21.221], [4.961, 3.462, 21.229], [1.731, 9.052, 21.495], [1.71, 1.585, 21.506], [1.726, 5.324, 21.47], [0.584, 7.193, 21.997], [0.582, 10.923, 21.973], [0.577, 3.456, 21.964]]}, "structure_relaxed_in_r2scan": {"lattice_angstrom": [[6.478, 0.0, 0.0], [0.0, 11.219, 0.0], [-1.056, 0.644, 38.173]], "species": ["V", "V", "V", "V", "V", "V", "Co", "Co", "Co", "Si", "Si", "Si", "Si", "Si", "Si", "Co", "Co", "Co", "V", "V", "V", "V", "V", "V", "O", "O", "O", "O", "O", "O", "O", "Zn", "Zn", "Zn", "Zn", "Zn", "Zn", "Zn", "O", "O", "O", "O", "O", "O", "O", "O", "Zn", "Zn", "Zn", "Zn", "Zn", "Zn", "Zn", "Zn", "O", "O", "O", "O", "O", "O", "O", "O", "Zn", "Zn", "Zn", "Zn", "Zn", "Zn", "Zn", "Zn", "O", "O", "O", "O", "O", "O", "O", "O", "Zn", "Zn", "Zn", "Zn", "Zn", "Zn", "Zn", "Zn", "O", "O", "O", "O", "O", "O", "O", "O", "Zn", "Zn", "Zn", "Zn", "Zn", "Zn", "Zn", "Zn", "O", "O", "O", "O", "O", "O", "O", "O", "Zn", "Zn", "Zn", "Zn", "Zn", "Zn", "Zn", "Zn", "O", "O", "O", "O", "O", "O", "O", "O", "Zn", "Zn", "Zn", "Zn", "Zn", "Zn", "Zn", "Zn", "Zn", "Zn", "O", "O", "O", "O", "Zn", "O", "O", "Zn", "O", "Zn", "Zn", "Zn", "Zn", "O", "Zn", "O", "O", "O", "V", "O", "O", "O", "V", "V", "V", "V", "V", "V", "Co", "Co", "Co", "Si", "Si", "Si", "Si", "Si", "Si", "Co", "Co", "Co", "V", "V", "V", "V", "V", "V", "Co", "Co", "Co", "Si", "Si", "Si", "Si", "Si", "Si", "Co", "Co", "Co", "V", "V", "V", "V", "V", "V", "Co", "Co", "Co", "Si", "Si", "Si", "Si", "Si", "Si", "Co", "Co", "Co", "V", "V", "V", "V", "V", "V", "Co", "Co", "Co", "Si", "Si", "Si", "Si", "Si", "Si", "Co", "Co", "Co"], "cartesian_positions_angstrom": [[3.624, 9.884, -15.316], [3.621, 2.362, -15.3], [3.62, 6.09, -15.304], [5.932, 0.509, -15.151], [6.048, 4.271, -15.132], [5.983, 7.951, -15.097], [1.952, 4.233, -14.403], [1.919, 7.951, -14.305], [1.866, 0.526, -14.271], [0.738, 2.382, -13.878], [0.843, 9.809, -13.86], [0.867, 6.113, -13.768], [4.111, 4.228, -13.663], [3.959, 0.619, -13.525], [3.994, 7.921, -13.581], [5.147, 9.881, -13.222], [5.245, 6.118, -13.09], [5.179, 2.36, -12.95], [2.909, 9.879, -12.521], [2.908, 5.878, -12.441], [6.372, 0.364, -12.458], [2.614, 2.722, -12.434], [0.204, 4.219, -12.26], [6.292, 8.101, -12.252], [5.452, 3.156, -11.165], [1.658, 3.138, -10.922], [1.279, 8.182, -10.802], [3.088, 10.238, -10.767], [3.171, 5.736, -10.615], [6.538, 0.166, -10.617], [5.153, 8.196, -10.583], [3.232, 7.724, -10.214], [4.945, 10.163, -10.206], [4.977, 4.879, -10.237], [1.442, 4.891, -9.976], [0.175, 2.066, -10.019], [1.35, 10.001, -9.958], [0.013, 6.92, -9.876], [3.226, 7.548, -8.227], [4.847, 4.68, -8.246], [4.882, 10.286, -8.227], [0.025, 1.932, -8.127], [1.636, 4.677, -8.064], [1.555, 10.249, -8.072], [3.243, 1.837, -8.1], [0.005, 7.404, -7.984], [3.236, 11.226, -7.594], [4.791, 2.8, -7.574], [3.271, 5.664, -7.566], [4.864, 8.435, -7.536], [1.717, 2.779, -7.486], [6.433, 0.052, -7.498], [1.621, 8.377, -7.435], [6.442, 5.504, -7.403], [-0.014, 0.016, -5.532], [3.237, 11.197, -5.567], [1.627, 2.809, -5.501], [6.47, 5.588, -5.464], [4.859, 2.814, -5.56], [3.251, 5.631, -5.577], [1.62, 8.411, -5.482], [4.856, 8.424, -5.553], [4.846, 10.291, -4.909], [1.616, 10.304, -4.914], [6.472, 1.895, -4.911], [4.83, 4.656, -4.897], [3.253, 1.846, -4.932], [1.65, 4.676, -4.906], [6.462, 7.479, -4.906], [3.253, 7.484, -4.899], [4.858, 10.284, -2.929], [1.619, 10.284, -2.929], [6.478, 1.87, -2.929], [4.858, 4.675, -2.929], [3.239, 1.87, -2.929], [1.619, 4.675, -2.929], [6.478, 7.48, -2.929], [3.239, 7.48, -2.929], [0.0, 0.0, -2.296], [3.239, 11.219, -2.296], [1.619, 2.805, -2.296], [6.478, 5.61, -2.296], [4.858, 2.805, -2.296], [3.239, 5.61, -2.296], [1.619, 8.415, -2.296], [4.858, 8.415, -2.296], [0.0, 0.0, -0.316], [3.239, 11.219, -0.316], [1.619, 2.805, -0.316], [6.478, 5.61, -0.316], [4.858, 2.805, -0.316], [3.239, 5.61, -0.316], [1.619, 8.415, -0.316], [4.858, 8.415, -0.316], [4.858, 10.284, 0.316], [1.619, 10.284, 0.316], [6.478, 1.87, 0.316], [4.858, 4.675, 0.316], [3.239, 1.87, 0.316], [1.619, 4.675, 0.316], [6.478, 7.48, 0.316], [3.239, 7.48, 0.316], [4.858, 10.284, 2.296], [1.619, 10.284, 2.296], [6.478, 1.87, 2.296], [4.858, 4.675, 2.296], [3.239, 1.87, 2.296], [1.619, 4.675, 2.296], [6.478, 7.48, 2.296], [3.239, 7.48, 2.296], [0.0, 0.0, 2.929], [3.239, 11.219, 2.929], [1.619, 2.805, 2.929], [6.478, 5.61, 2.929], [4.858, 2.805, 2.929], [3.239, 5.61, 2.929], [1.619, 8.415, 2.929], [4.858, 8.415, 2.929], [0.03, 0.012, 4.952], [3.215, 11.22, 4.93], [1.594, 2.777, 4.914], [6.471, 5.564, 4.886], [4.828, 2.752, 4.912], [3.243, 5.606, 4.882], [1.613, 8.434, 4.896], [4.835, 8.417, 4.91], [4.855, 10.307, 5.475], [1.638, 10.26, 5.586], [6.456, 1.898, 5.605], [4.84, 4.633, 5.501], [3.202, 1.869, 5.607], [1.636, 4.651, 5.515], [6.481, 7.446, 5.433], [3.202, 7.457, 5.511], [0.002, 5.549, 8.068], [1.593, 2.825, 8.379], [4.899, 10.318, 7.474], [3.176, 7.477, 7.492], [3.15, 1.835, 7.6], [4.828, 4.603, 7.458], [4.841, 8.397, 7.855], [6.404, 1.878, 7.634], [1.705, 4.689, 7.461], [3.293, 5.609, 8.145], [6.466, 7.426, 7.377], [3.298, -0.003, 8.224], [0.06, 0.004, 7.98], [4.748, 2.817, 8.278], [1.542, 8.282, 8.236], [1.66, 10.208, 7.7], [0.606, 4.3, 10.061], [5.073, 8.332, 9.794], [3.909, 5.946, 10.08], [3.959, -0.158, 10.158], [5.862, 6.71, 10.396], [1.2, 7.569, 10.12], [4.109, 2.871, 10.257], [1.613, 1.093, 10.402], [4.686, 9.544, 11.026], [2.396, 10.844, 11.322], [2.376, 6.505, 11.197], [2.37, 2.711, 11.199], [4.684, 4.557, 11.257], [4.797, 1.241, 11.444], [0.884, 8.578, 11.826], [0.901, 4.996, 12.2], [0.864, 1.201, 12.204], [6.286, 10.514, 12.448], [6.248, 3.071, 12.5], [6.202, 6.779, 12.739], [2.988, 8.669, 12.618], [2.954, 4.782, 12.883], [2.97, 1.183, 13.054], [4.062, 6.743, 13.211], [4.132, 10.531, 13.342], [4.128, 3.003, 13.411], [1.683, 10.425, 14.039], [1.754, 6.78, 14.096], [1.625, 3.046, 14.117], [5.775, 1.167, 14.23], [5.82, 8.746, 14.209], [5.79, 4.771, 14.294], [3.364, 8.642, 14.882], [3.373, 1.142, 15.136], [3.38, 4.892, 15.033], [4.522, 6.785, 15.446], [4.507, 10.483, 15.56], [4.497, 3.015, 15.625], [1.284, 8.634, 15.728], [1.248, 1.14, 15.732], [1.278, 4.896, 15.757], [0.137, 6.769, 16.247], [0.13, 10.496, 16.269], [0.118, 3.021, 16.306], [2.58, 6.774, 16.987], [2.537, 10.497, 17.02], [2.508, 3.011, 17.046], [4.944, 8.6, 17.165], [4.972, 1.127, 17.232], [4.962, 4.939, 17.192], [0.892, 8.622, 17.916], [0.881, 1.14, 17.941], [0.886, 4.906, 17.939], [6.229, 6.774, 18.47], [6.233, 10.476, 18.482], [6.231, 3.026, 18.498], [2.992, 8.627, 18.657], [2.986, 1.138, 18.662], [2.991, 4.901, 18.657], [4.131, 6.764, 19.208], [4.131, 10.491, 19.211], [4.123, 3.02, 19.205], [1.715, 6.774, 19.947], [1.722, 10.487, 19.96], [1.727, 3.009, 19.956], [5.795, 8.623, 20.144], [5.781, 1.138, 20.14], [5.775, 4.906, 20.123], [3.367, 8.628, 20.858], [3.359, 1.148, 20.854], [3.368, 4.892, 20.856], [4.514, 6.764, 21.405], [4.515, 10.484, 21.408], [4.509, 3.028, 21.392], [1.281, 8.62, 21.642], [1.267, 1.149, 21.638], [1.264, 4.887, 21.583], [0.133, 6.759, 22.17], [0.14, 10.493, 22.149], [0.128, 3.01, 22.134]]}}, {"contact_face": "(010)", "contact_strains_percent": [-4.3, -5.3], "area_angstrom2": 36.3, "formula": "Co12O36Si15V14Zn32", "electron_barrier_eV": -0.22, "hole_barrier_eV": 2.72, "interface_energy_J_per_m2": 0.25, "rough_electron_barrier_at_the_opposite_face_eV": -0.5, "k_mesh": [6, 4, 1], "largest_force_eV_per_angstrom": 0.041, "relaxation_settled": true, "thickest_mixed_layer_angstrom": 0.3, "contact_atoms": 41, "contact_atoms_over_3.6_angstrom_from_the_semiconductors": 21, "structure_from_the_learned_potential": {"lattice_angstrom": [[0.0, 5.61, 0.0], [-6.478, 0.0, 0.0], [3.18, -1.147, 34.842]], "species": ["V", "V", "Si", "Co", "Si", "Co", "V", "V", "O", "O", "Si", "Si", "O", "O", "O", "O", "Zn", "Zn", "Zn", "Zn", "O", "O", "O", "O", "Zn", "Zn", "Zn", "Zn", "O", "O", "O", "O", "Zn", "Zn", "Zn", "Zn", "O", "O", "O", "O", "Zn", "Zn", "Zn", "Zn", "O", "O", "O", "O", "Zn", "Zn", "Zn", "Zn", "O", "O", "O", "O", "Zn", "Zn", "Zn", "Zn", "O", "O", "O", "O", "Zn", "Zn", "Zn", "Zn", "Zn", "O", "Zn", "O", "O", "Zn", "O", "Zn", "Si", "O", "O", "Si", "V", "Co", "Si", "Co", "V", "V", "Si", "Co", "V", "Si", "Co", "V", "Co", "V", "Co", "Si", "Si", "Si", "Si", "V", "Co", "V", "Co", "V", "Co", "V", "Co", "Si", "Si"], "cartesian_positions_angstrom": [[-1.173, 0.302, -14.731], [-0.369, 3.147, -14.636], [-3.036, 4.367, -14.546], [-2.718, 2.22, -14.524], [-4.932, 1.604, -14.424], [-5.179, 5.067, -14.392], [-3.23, 0.397, -12.88], [-4.522, 3.218, -12.779], [-1.259, 0.442, -12.776], [-0.469, 3.534, -12.628], [-6.371, 5.166, -12.54], [-2.146, 3.011, -12.468], [-4.89, 2.838, -10.877], [-6.354, 5.501, -10.845], [-3.207, 0.097, -10.848], [-1.75, 2.777, -10.748], [-0.026, 1.882, -10.236], [-4.697, 4.656, -10.094], [-1.648, 4.737, -10.102], [-3.377, 1.859, -10.044], [-0.005, 1.863, -8.273], [-1.607, 4.68, -8.181], [-4.835, 4.671, -8.174], [-3.261, 1.869, -8.125], [-1.608, 2.795, -7.524], [-6.459, 0.015, -7.524], [-4.9, 2.8, -7.492], [-3.224, 5.603, -7.463], [-3.235, 0.0, -5.528], [-4.87, 2.806, -5.55], [0.002, 0.005, -5.575], [-1.616, 2.805, -5.573], [-4.864, 4.676, -4.885], [-0.009, 1.866, -4.883], [-1.608, 4.67, -4.888], [-3.239, 1.88, -4.89], [-4.858, 4.675, -2.929], [0.0, 1.87, -2.929], [-1.619, 4.675, -2.929], [-3.239, 1.87, -2.929], [-3.239, 0.0, -2.296], [-4.858, 2.805, -2.296], [0.0, 0.0, -2.296], [-1.619, 2.805, -2.296], [-3.239, 0.0, -0.316], [-4.858, 2.805, -0.316], [0.0, 0.0, -0.316], [-1.619, 2.805, -0.316], [-4.858, 4.675, 0.316], [0.0, 1.87, 0.316], [-1.619, 4.675, 0.316], [-3.239, 1.87, 0.316], [-4.858, 4.675, 2.296], [0.0, 1.87, 2.296], [-1.619, 4.675, 2.296], [-3.239, 1.87, 2.296], [-3.239, 0.0, 2.929], [-4.858, 2.805, 2.929], [0.0, 0.0, 2.929], [-1.619, 2.805, 2.929], [-3.278, 0.008, 4.928], [-4.857, 2.84, 4.93], [0.043, -0.01, 4.94], [-1.633, 2.777, 4.919], [-4.843, 4.661, 5.585], [0.018, 1.875, 5.487], [-1.629, 4.681, 5.392], [-3.273, 1.87, 5.537], [-2.988, 0.122, 8.271], [-1.643, 4.689, 7.35], [-0.161, 0.04, 8.1], [-6.47, 1.861, 7.47], [-3.294, 1.881, 7.526], [-1.628, 2.832, 7.928], [-4.822, 4.713, 7.815], [-4.913, 2.334, 8.579], [-4.811, 4.64, 9.584], [-1.684, 3.302, 9.847], [-1.432, 0.587, 9.763], [-3.024, 3.516, 10.918], [-0.497, 4.893, 10.922], [-5.173, 2.981, 10.917], [-5.052, 0.861, 10.945], [-2.974, 0.118, 10.858], [-1.059, 1.934, 11.099], [-3.637, 1.968, 12.817], [-6.333, 3.393, 12.836], [-2.014, 3.925, 12.865], [-4.389, 4.815, 12.824], [-1.737, 0.46, 12.856], [-6.07, 1.186, 12.903], [-0.363, 4.942, 14.723], [-2.77, 0.039, 14.747], [-1.197, 2.117, 14.673], [-5.284, 2.854, 14.722], [-4.849, 0.705, 14.726], [-3.195, 3.5, 14.72], [-1.624, 0.55, 16.593], [-6.437, 3.348, 16.572], [-4.439, 4.712, 16.594], [-6.026, 1.206, 16.543], [-3.6, 1.922, 16.589], [-2.037, 4.006, 16.561], [-0.407, 4.892, 18.485], [-2.795, 0.075, 18.463], [-1.166, 2.073, 18.492], [-5.229, 2.879, 18.389], [-4.93, 0.725, 18.377], [-3.074, 3.518, 18.438]]}, "structure_relaxed_in_r2scan": {"lattice_angstrom": [[0.0, 5.61, 0.0], [-6.478, 0.0, 0.0], [3.164, -1.173, 34.875]], "species": ["V", "V", "Si", "Co", "Si", "Co", "V", "V", "O", "O", "Si", "Si", "O", "O", "O", "O", "Zn", "Zn", "Zn", "Zn", "O", "O", "O", "O", "Zn", "Zn", "Zn", "Zn", "O", "O", "O", "O", "Zn", "Zn", "Zn", "Zn", "O", "O", "O", "O", "Zn", "Zn", "Zn", "Zn", "O", "O", "O", "O", "Zn", "Zn", "Zn", "Zn", "O", "O", "O", "O", "Zn", "Zn", "Zn", "Zn", "O", "O", "O", "O", "Zn", "Zn", "Zn", "Zn", "Zn", "O", "Zn", "O", "O", "Zn", "O", "Zn", "Si", "O", "O", "Si", "V", "Co", "Si", "Co", "V", "V", "Si", "Co", "V", "Si", "Co", "V", "Co", "V", "Co", "Si", "Si", "Si", "Si", "V", "Co", "V", "Co", "V", "Co", "V", "Co", "Si", "Si"], "cartesian_positions_angstrom": [[-1.206, 0.284, -14.723], [-0.37, 3.194, -14.586], [-3.083, 4.395, -14.536], [-2.66, 2.287, -14.586], [-4.874, 1.694, -14.5], [-5.19, 5.144, -14.381], [-3.249, 0.558, -12.964], [-4.47, 3.153, -12.704], [-1.295, 0.459, -12.74], [-0.509, 3.545, -12.596], [-6.4, 5.179, -12.562], [-2.149, 2.959, -12.447], [-4.905, 2.831, -10.814], [-6.348, 5.502, -10.851], [-3.232, 0.076, -10.832], [-1.73, 2.768, -10.705], [-0.03, 1.854, -10.23], [-4.714, 4.668, -10.087], [-1.664, 4.742, -10.137], [-3.362, 1.843, -10.059], [-0.005, 1.849, -8.25], [-1.608, 4.676, -8.191], [-4.836, 4.663, -8.153], [-3.263, 1.864, -8.115], [-1.611, 2.794, -7.542], [-6.465, 0.001, -7.528], [-4.898, 2.79, -7.499], [-3.219, 5.6, -7.478], [-3.232, -0.006, -5.523], [-4.869, 2.8, -5.538], [0.003, -0.002, -5.562], [-1.616, 2.801, -5.568], [-4.861, 4.673, -4.899], [-0.009, 1.863, -4.898], [-1.608, 4.665, -4.901], [-3.237, 1.875, -4.905], [-4.858, 4.675, -2.929], [0.0, 1.87, -2.929], [-1.619, 4.675, -2.929], [-3.239, 1.87, -2.929], [-3.239, 0.0, -2.296], [-4.858, 2.805, -2.296], [0.0, 0.0, -2.296], [-1.619, 2.805, -2.296], [-3.239, 0.0, -0.316], [-4.858, 2.805, -0.316], [0.0, 0.0, -0.316], [-1.619, 2.805, -0.316], [-4.858, 4.675, 0.316], [0.0, 1.87, 0.316], [-1.619, 4.675, 0.316], [-3.239, 1.87, 0.316], [-4.858, 4.675, 2.296], [0.0, 1.87, 2.296], [-1.619, 4.675, 2.296], [-3.239, 1.87, 2.296], [-3.239, 0.0, 2.929], [-4.858, 2.805, 2.929], [0.0, 0.0, 2.929], [-1.619, 2.805, 2.929], [-3.285, -0.008, 4.912], [-4.865, 2.836, 4.908], [0.052, -0.021, 4.912], [-1.63, 2.767, 4.895], [-4.848, 4.648, 5.655], [0.02, 1.862, 5.514], [-1.621, 4.676, 5.401], [-3.278, 1.868, 5.537], [-3.022, 0.099, 8.208], [-1.634, 4.677, 7.338], [-0.18, 0.027, 8.176], [-6.494, 1.844, 7.47], [-3.304, 1.886, 7.502], [-1.643, 2.825, 7.978], [-4.822, 4.655, 7.756], [-4.928, 2.322, 8.589], [-4.82, 4.637, 9.569], [-1.701, 3.384, 9.866], [-1.439, 0.68, 9.728], [-2.995, 3.665, 10.963], [-0.513, 4.928, 10.915], [-5.108, 2.958, 10.949], [-5.112, 0.831, 10.968], [-3.009, 0.296, 10.708], [-1.037, 1.977, 11.101], [-3.649, 1.989, 12.825], [-6.314, 3.407, 12.84], [-1.995, 3.906, 12.938], [-4.366, 4.818, 12.829], [-1.759, 0.456, 12.824], [-6.05, 1.194, 12.933], [-0.377, 4.937, 14.721], [-2.754, 0.037, 14.749], [-1.16, 2.108, 14.69], [-5.267, 2.841, 14.733], [-4.846, 0.687, 14.755], [-3.179, 3.5, 14.767], [-1.633, 0.542, 16.615], [-6.417, 3.369, 16.586], [-4.423, 4.71, 16.622], [-6.023, 1.219, 16.572], [-3.61, 1.921, 16.593], [-2.028, 4.009, 16.611], [-0.401, 4.903, 18.511], [-2.79, 0.054, 18.495], [-1.13, 2.088, 18.456], [-5.238, 2.854, 18.418], [-4.897, 0.712, 18.398], [-3.087, 3.503, 18.479]]}}], "notes_on_the_results": {"notes": ["in cell 2 the two interfaces together hold much more O than the semiconductor's formula gives, as the search could add and remove atoms; a real contact with less O to draw on could have another barrier", "the relaxation of cell 1 stopped before it had settled, so those values aren't a fully relaxed interface's", "at electron barriers under 0.37 eV the Fermi level is inside r²SCAN's own conduction band, whose electrons may hold the barrier up", "the search could add or remove atoms at the chemical potentials given, as if from a reservoir, and the interface energy includes what that gained; had the two crystals been their only source, with pure elements left over, the same cells would give 2.41 J/m², or less if those elements reacted in turn"]}, "run_times": ["structure search with the learned potential PET-MAD, 2 runs (109 to 230 atoms): 875 to 1,582 s each on 16 vCPUs (AMD EPYC).", "r²SCAN relaxation in our DFT code, 2 runs (109 to 230 atoms): 119 to 2,516 s each on 16 vCPUs (AMD EPYC, Intel Xeon).", "r²SCAN single point in our DFT code (230 atoms): 1,959 s on 16 vCPUs (Intel Xeon).", "r²SCAN single point in our DFT code (109 atoms): 175 s on 16 vCPUs (AMD EPYC)."]}